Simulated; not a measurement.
{"formula": "Cs2CaThS4", "space_group": "P2/m", "property": "band gap", "method": {"name": "HSE06, without phonons or spin–orbit coupling, but for the values that name the coupling", "program": "dft", "known_error": "In our tests on 150 semiconductors to which it gave 1 to 4 eV, HSE06 missed the measured gap by 0.3 eV on average, and was up to about 1 eV too narrow in ionic ones."}, "notes": ["The change that spin–orbit coupling makes to the gap is from HSE06 made self-consistent with it.", "Coordinates of k are in the reciprocal axes of the conventional cell."], "values": {"band_gap_eV": 2.97, "gap_type": "indirect", "valence_top_at": "zone-boundary point k = (0.5, 0, −0.5)", "conduction_bottom_at": "Γ", "least_direct_gap_eV": 3.11, "least_direct_gap_at": "Γ", "band_gap_with_spin_orbit_eV": 2.97, "least_direct_gap_with_spin_orbit_eV": 3.07}, "structure": {"cell": {"a": 7.199, "b": 4.229, "c": 8.391, "beta": 106.92}, "sites": [["Cs", "1a", 0, 0, 0], ["Cs", "1e", 0.5, 0.5, 0], ["Ca", "1f", 0, 0.5, 0.5], ["Th", "1g", 0.5, 0, 0.5], ["S", "2m", 0.2393, 0, 0.6848], ["S", "2n", 0.2784, 0.5, 0.313]], "relaxed_in": "r²SCAN+rVV10", "starting_structure": "a calculated one from the Alexandria database"}, "ground_state": {"method": "r²SCAN+rVV10", "program": "dft", "energy_above_hull_meV_per_atom": 0, "band_gap_eV": 2.42, "band_gap_with_spin_orbit_eV": 2.42, "magnetic_order": "none"}, "run_times": {"this_property": ["HSE06 single point with band energies, 2 runs (8 atoms): 8 s (18 k-points, bands at 1 k-point) and 12 s (48 k-points, bands at 5 k-points) on 16 vCPUs (AMD EPYC).", "HSE06+SOC single point with band energies (8 atoms, 18 k-points, bands at 1 k-point): 37 s on 16 vCPUs (AMD EPYC).", "Together these used 15 vCPU-minutes."]}}